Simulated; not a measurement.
{"material": "amorphous Ho₂O₃ on monolayer MoS₂", "family": "amorphous insulators on monolayer channels", "design": {"channel": "MoS2", "host": "Ho", "guest": null, "share": 0.3, "nitrogen": 0}, "what": "one periodic stack of amorphous Ho₂O₃ and monolayer MoS₂, with two interfaces", "formula": "Ho42Mo12H8O67S24", "method": "A stack is periodic, with one perfect trigonal prismatic sheet of 12 formula units between the two faces of a film of the insulator. The film was melted and quenched alone by the learned potential PET-MAD, with every mass set to 25 u, and four hydrogens on each face, which extra anions balance (two H₂O in an oxide). Restraints kept it within 21 Å, the anions apart, and each hydrogen on an anion near its face. That potential, with D3's dispersion, laid the sheet on the film and set the stack's height. Then r²SCAN+rVV10 relaxed its atoms for up to about eight steps at Γ, and r²SCAN at one other k-point lined up the sheet and the film's middle by the potentials at their atoms. The insulator's edges are medians over 6 cells of the glass alone, which PET-MAD quenched and r²SCAN relaxed. They are from PBE0 with 1/ε∞ of exact exchange, in one snapshot of PET-MAD's zero-point and 300 K vibrations. The sheet is cut from the 2H crystal, as r²SCAN+rVV10 relaxes that. Its edges are the free sheet's in HSE06, each moved as spin–orbit coupling moves r²SCAN's. The code is our DFT code, but for the crystal, the spin–orbit shifts and the glass's ε∞, which are VASP's.", "check_against_measurements": {"summary": "This method failed its check, against 20 barriers for holes by photoemission on MoS₂ and WS₂ of one or more layers. A change of insulator was 1.31 eV off (root mean square), where 0.5 was allowed and predicting no change gives 1.28. The values were 1.0 eV off, and the worst, one each of TiO₂ and ZnO, 2.5 eV. Three changes of channel on silica were 0.95 eV off, against 0.57. Six conduction edges by internal photoemission were from 0.4 eV too low to 1.4 eV too high. These figures are from before hydrogen was tethered to the anions in the melt. The channel's gap, which the barrier for electrons subtracts, is unchecked, as are the density, the permittivity and the bonds.", "properties": {}}, "known_limit": "Where our DFT code holds a lanthanide's 4f shell in the core, it uses pslibrary's PAW files with an added f projector. That projector was set by agreement with VASP, so a repeat in VASP isn't wholly independent.", "caveats": ["The barriers rest on the dipoles of the film's faces, which the potential and the assumed amount of hydrogen set, and the standard errors leave that out. The potential feels no long-range field, and nothing keeps a film unpolarised. So a stack's barriers are for the film's middle, between faces whose own can differ by 2 eV. An insulator that is grown on a sheet may meet it quite differently, and its screening of the sheet's gap isn't included.", "A stack has a gap if r²SCAN gives it over 0.3 eV at its one k-point. The others are averaged in, and the mean is unsound if they are the majority.", "The learned potential treated Ho as Y. DFT has Ho with its 4f shell in the core, so the edges leave out any 4f levels.", "By our own rule, a cell is partly crystallised if its cations' strongest Bragg peak is over half a perfect crystal's. Glassy ones have 0.15 to 0.4 of it, and some lie between.", "The hybrid's gaps of these glasses can miss those of real films by about 2 eV either way. Silica's is 9.9 eV against a measured 8.9 (Afanas'ev and Stesmans, 2000).", "The quick quench leaves defects in some films, such as molecules of water, or silicon with under four anions."], "this_stack": {"electron_barrier_ev": 3.035, "hole_barrier_ev": 0.121, "r2scan_gap_at_one_k_point_ev": 1.19}, "mean_of_all_stacks": {"electron_barrier_ev": 3.129, "hole_barrier_ev": 0.026, "percent_with_a_gap": 100.0}, "partly_crystallised": false, "strongest_bragg_peak_of_the_cations": 0.424, "closest_pair_across_without_hydrogen": {"atoms": "S–O", "angstrom": 2.92}, "hydrogens_on_no_anion": 0, "oxygens_with_two_or_more_hydrogens": 0, "quench_ps": 14.4, "structure_from_learned_potential": {"lattice_angstrom": [[11.0, 0.0, 0.0], [-5.5, 9.526, 0.0], [0.0, 0.0, 24.077]], "sites_fractional": [["Mo", 0.1776, 0.6762, 0.065], ["S", 0.8441, 0.3421, 0.0024], ["S", 0.8428, 0.3425, 0.1309], ["Mo", 0.3435, 0.0077, 0.0638], ["S", 0.009, 0.6735, 0.001], ["S", 0.0108, 0.6762, 0.1297], ["Mo", 0.1777, 0.175, 0.0654], ["S", 0.8437, 0.8433, 0.0006], ["S", 0.844, 0.8416, 0.13], ["Mo", 0.345, 0.5102, 0.0662], ["S", 0.0112, 0.1773, 0.0018], ["S", 0.0147, 0.1768, 0.13], ["Mo", 0.5085, 0.8408, 0.0644], ["S", 0.1778, 0.5079, 0.002], ["S", 0.1784, 0.5116, 0.1307], ["Mo", 0.5118, 0.3436, 0.0644], ["S", 0.1749, 0.0086, 0.0002], ["S", 0.1778, 0.0073, 0.1292], ["Mo", 0.6777, 0.6758, 0.065], ["S", 0.3424, 0.3429, 0.0014], ["S", 0.3452, 0.3417, 0.1301], ["Mo", 0.8452, 0.009, 0.0658], ["S", 0.5103, 0.6752, 0.0009], ["S", 0.512, 0.6775, 0.1297], ["Mo", 0.6759, 0.1765, 0.0658], ["S", 0.3435, 0.8407, 0.9991], ["S", 0.3434, 0.8429, 0.1292], ["Mo", 0.843, 0.5092, 0.0657], ["S", 0.5117, 0.1765, 0.9997], ["S", 0.5076, 0.1758, 0.1288], ["Mo", 0.009, 0.8409, 0.065], ["S", 0.6788, 0.51, 0.0001], ["S", 0.6767, 0.5092, 0.1297], ["Mo", 0.0113, 0.3428, 0.0666], ["S", 0.679, 0.0108, 0.0011], ["S", 0.6732, 0.0072, 0.1288], ["O", 0.9537, 0.2065, 0.672], ["O", 0.8662, 0.9027, 0.5982], ["O", 0.6028, 0.5114, 0.6176], ["O", 0.0564, 0.7924, 0.5628], ["Ho", 0.0912, 0.8677, 0.3208], ["Ho", 0.7788, 0.9652, 0.5166], ["Ho", 0.6858, 0.1678, 0.2592], ["O", 0.1076, 0.0378, 0.7828], ["O", 0.8591, 0.8004, 0.8565], ["O", 0.8242, 0.3178, 0.3254], ["O", 0.172, 0.7249, 0.2987], ["Ho", 0.1514, 0.661, 0.596], ["Ho", 0.3832, 0.1616, 0.2686], ["O", 0.345, 0.8623, 0.6159], ["O", 0.1844, 0.5576, 0.6747], ["O", 0.3313, 0.0065, 0.3368], ["Ho", 0.3554, 0.9207, 0.7058], ["Ho", 0.6696, 0.825, 0.3515], ["Ho", 0.0803, 0.0021, 0.8711], ["O", 0.8207, 0.2673, 0.4829], ["O", 0.8223, 0.6682, 0.6895], ["O", 0.4679, 0.0242, 0.2396], ["O", 0.8405, 0.9463, 0.7379], ["O", 0.161, 0.4092, 0.2944], ["O", 0.148, 0.8249, 0.8789], ["Ho", 0.2594, 0.5519, 0.7606], ["O", 0.5826, 0.9413, 0.8652], ["O", 0.594, 0.2531, 0.4087], ["O", 0.7042, 0.0573, 0.5819], ["Ho", 0.2075, 0.3815, 0.8793], ["O", 0.0332, 0.1223, 0.5062], ["O", 0.1514, 0.0626, 0.2679], ["Ho", 0.6457, 0.4254, 0.3409], ["O", 0.1778, 0.6542, 0.5052], ["O", 0.7496, 0.3395, 0.8513], ["Ho", 0.7764, 0.9964, 0.6581], ["O", 0.9254, 0.5352, 0.6182], ["Ho", 0.6586, 0.6341, 0.4723], ["O", 0.8052, 0.561, 0.5063], ["O", 0.0326, 0.231, 0.3763], ["Ho", 0.3873, 0.7276, 0.4611], ["O", 0.0621, 0.4069, 0.5725], ["O", 0.1156, 0.8939, 0.4127], ["O", 0.5444, 0.7619, 0.2707], ["O", 0.5761, 0.7631, 0.5048], ["O", 0.6378, 0.0195, 0.3298], ["O", 0.3241, 0.1012, 0.5248], ["Ho", 0.0233, 0.5146, 0.3304], ["O", 0.9761, 0.1211, 0.8648], ["O", 0.4686, 0.4988, 0.8846], ["Ho", 0.0503, 0.4189, 0.4816], ["O", 0.233, 0.2378, 0.5921], ["Ho", 0.2847, 0.2927, 0.5013], ["O", 0.0056, 0.5405, 0.4164], ["Ho", 0.1611, 0.3582, 0.6414], ["O", 0.3576, 0.3902, 0.6932], ["Ho", 0.0161, 0.7171, 0.473], ["O", 0.4111, 0.0492, 0.7923], ["O", 0.3921, 0.1396, 0.6863], ["O", 0.396, 0.7819, 0.7679], ["Ho", 0.9545, 0.5501, 0.7117], ["Ho", 0.4451, 0.2874, 0.6181], ["Ho", 0.4054, 0.8571, 0.3029], ["O", 0.5083, 0.4136, 0.4956], ["O", 0.9147, 0.9344, 0.3351], ["Ho", 0.6643, 0.3413, 0.4937], ["Ho", 0.9847, 0.169, 0.7709], ["Ho", 0.3311, 0.2123, 0.7649], ["O", 0.2373, 0.5983, 0.8521], ["O", 0.8546, 0.1183, 0.2327], ["Ho", 0.6342, 0.888, 0.7814], ["Ho", 0.6726, 0.5385, 0.8364], ["Ho", 0.4771, 0.0159, 0.558], ["O", 0.4191, 0.3389, 0.3261], ["Ho", 0.8279, 0.6636, 0.5989], ["Ho", 0.0142, 0.1393, 0.2918], ["O", 0.2846, 0.2062, 0.8728], ["O", 0.2096, 0.3383, 0.7919], ["O", 0.4379, 0.7396, 0.3757], ["O", 0.7649, 0.3361, 0.6947], ["O", 0.8805, 0.6144, 0.3094], ["O", 0.4468, 0.9523, 0.4712], ["Ho", 0.2779, 0.3812, 0.3715], ["Ho", 0.5909, 0.5358, 0.7079], ["Ho", 0.3639, 0.8574, 0.8466], ["O", 0.6192, 0.6696, 0.7786], ["Ho", 0.943, 0.8155, 0.7551], ["O", 0.0017, 0.3614, 0.8986], ["Ho", 0.3564, 0.068, 0.4247], ["O", 0.8792, 0.8326, 0.4818], ["O", 0.649, 0.6185, 0.3837], ["Ho", 0.8221, 0.3003, 0.6126], ["O", 0.2667, 0.4648, 0.4552], ["Ho", 0.9934, 0.5208, 0.8495], ["Ho", 0.0885, 0.0047, 0.5653], ["Ho", 0.0027, 0.0269, 0.4218], ["O", 0.2461, 0.1941, 0.4203], ["O", 0.1182, 0.786, 0.7175], ["O", 0.7815, 0.1339, 0.7953], ["O", 0.6087, 0.2474, 0.577], ["O", 0.6098, 0.316, 0.2631], ["O", 0.0299, 0.4503, 0.7725], ["Ho", 0.7563, 0.1706, 0.3967], ["Ho", 0.7957, 0.1719, 0.8823], ["O", 0.6022, 0.9951, 0.7077], ["O", 0.7736, 0.9866, 0.4251], ["Ho", 0.646, 0.2176, 0.7657], ["O", 0.8813, 0.6065, 0.7956], ["O", 0.5602, 0.3781, 0.7734], ["H", 0.2226, 0.4639, 0.2645], ["H", 0.5784, 0.7701, 0.2334], ["H", 0.8649, 0.6062, 0.2698], ["H", 0.8322, 0.0526, 0.2028], ["H", 0.8045, 0.8429, 0.8678], ["H", 0.1274, 0.7926, 0.9169], ["H", 0.3677, 0.2359, 0.8947], ["H", 0.4934, 0.5868, 0.9023]]}, "structure_after_r2scan": {"lattice_angstrom": [[11.0, 0.0, 0.0], [-5.5, 9.526, 0.0], [0.0, 0.0, 24.077]], "sites_fractional": [["Mo", 0.1607, 0.6942, 0.0678], ["S", 0.8272, 0.3608, 0.0034], ["S", 0.8261, 0.3596, 0.1338], ["Mo", 0.3266, 0.0265, 0.067], ["S", 0.9922, 0.6926, 0.0034], ["S", 0.9937, 0.6941, 0.1331], ["Mo", 0.1601, 0.1937, 0.0675], ["S", 0.827, 0.8615, 0.003], ["S", 0.826, 0.8607, 0.1328], ["Mo", 0.3264, 0.5276, 0.0682], ["S", 0.9936, 0.195, 0.003], ["S", 0.9957, 0.1946, 0.1327], ["Mo", 0.493, 0.8606, 0.0673], ["S", 0.1592, 0.5263, 0.0033], ["S", 0.1603, 0.5281, 0.1333], ["Mo", 0.493, 0.3609, 0.0672], ["S", 0.1579, 0.0257, 0.0024], ["S", 0.1608, 0.0271, 0.1323], ["Mo", 0.6596, 0.694, 0.0675], ["S", 0.3253, 0.3616, 0.0029], ["S", 0.3268, 0.3602, 0.1328], ["Mo", 0.8279, 0.0284, 0.068], ["S", 0.4926, 0.6932, 0.0025], ["S", 0.4931, 0.6944, 0.1324], ["Mo", 0.6595, 0.1948, 0.0681], ["S", 0.3272, 0.8598, 0.0022], ["S", 0.3274, 0.8612, 0.1326], ["Mo", 0.8257, 0.5263, 0.0685], ["S", 0.4935, 0.1944, 0.0023], ["S", 0.4911, 0.1938, 0.1324], ["Mo", 0.9928, 0.8603, 0.068], ["S", 0.6609, 0.5276, 0.0026], ["S", 0.6585, 0.5268, 0.1327], ["Mo", 0.9934, 0.3604, 0.0683], ["S", 0.6618, 0.0296, 0.0026], ["S", 0.6586, 0.0267, 0.1321], ["O", 0.9652, 0.2015, 0.6698], ["O", 0.8741, 0.8944, 0.597], ["O", 0.616, 0.5095, 0.6143], ["O", 0.0638, 0.7877, 0.5609], ["Ho", 0.0997, 0.86, 0.3229], ["Ho", 0.7858, 0.9523, 0.5159], ["Ho", 0.6925, 0.1614, 0.2631], ["O", 0.1214, 0.0425, 0.7783], ["O", 0.8738, 0.8101, 0.8529], ["O", 0.8361, 0.3083, 0.327], ["O", 0.1811, 0.7207, 0.2985], ["Ho", 0.1582, 0.6563, 0.5939], ["Ho", 0.3899, 0.1543, 0.2744], ["O", 0.3515, 0.8528, 0.6147], ["O", 0.1835, 0.5507, 0.6746], ["O", 0.339, 0.9981, 0.3393], ["Ho", 0.3644, 0.9161, 0.7024], ["Ho", 0.6752, 0.8201, 0.3557], ["Ho", 0.0966, 0.0109, 0.865], ["O", 0.8311, 0.2706, 0.4823], ["O", 0.8345, 0.6628, 0.6881], ["O", 0.4746, 0.0214, 0.241], ["O", 0.851, 0.9428, 0.735], ["O", 0.1598, 0.3979, 0.2953], ["O", 0.1729, 0.8512, 0.8782], ["Ho", 0.2573, 0.5513, 0.7598], ["O", 0.5887, 0.9383, 0.861], ["O", 0.5985, 0.2467, 0.4093], ["O", 0.7144, 0.0524, 0.58], ["Ho", 0.2019, 0.3725, 0.8739], ["O", 0.0373, 0.1023, 0.5065], ["O", 0.1594, 0.056, 0.2715], ["Ho", 0.6479, 0.4198, 0.3442], ["O", 0.1833, 0.6498, 0.504], ["O", 0.7567, 0.3241, 0.8475], ["Ho", 0.7876, 0.9924, 0.6549], ["O", 0.9339, 0.5311, 0.6169], ["Ho", 0.6578, 0.6208, 0.4734], ["O", 0.809, 0.5529, 0.5059], ["O", 0.0378, 0.2094, 0.3744], ["Ho", 0.3938, 0.7252, 0.4614], ["O", 0.0728, 0.4048, 0.5716], ["O", 0.1226, 0.8873, 0.4136], ["O", 0.5772, 0.7837, 0.2686], ["O", 0.5802, 0.7544, 0.5033], ["O", 0.6403, 0.0159, 0.3323], ["O", 0.3356, 0.099, 0.5282], ["Ho", 0.0288, 0.5104, 0.3302], ["O", 0.9949, 0.1341, 0.8603], ["O", 0.4671, 0.5039, 0.8799], ["Ho", 0.0588, 0.4226, 0.481], ["O", 0.2369, 0.2355, 0.5897], ["Ho", 0.2845, 0.2847, 0.5001], ["O", 0.0147, 0.5402, 0.4152], ["Ho", 0.1695, 0.3559, 0.6395], ["O", 0.3729, 0.3792, 0.687], ["Ho", 0.018, 0.7106, 0.4724], ["O", 0.4232, 0.0505, 0.7861], ["O", 0.393, 0.1292, 0.6779], ["O", 0.4046, 0.7794, 0.7652], ["Ho", 0.9606, 0.5453, 0.7092], ["Ho", 0.4529, 0.2857, 0.6106], ["Ho", 0.414, 0.8543, 0.3048], ["O", 0.5087, 0.401, 0.5003], ["O", 0.9178, 0.9203, 0.3356], ["Ho", 0.6702, 0.335, 0.4939], ["Ho", 0.9936, 0.1659, 0.7653], ["Ho", 0.3427, 0.212, 0.7525], ["O", 0.2319, 0.5969, 0.8486], ["O", 0.8378, 0.0804, 0.2353], ["Ho", 0.642, 0.8851, 0.7768], ["Ho", 0.673, 0.5437, 0.8309], ["Ho", 0.4867, 0.0125, 0.559], ["O", 0.4246, 0.3322, 0.3288], ["Ho", 0.8383, 0.6601, 0.5965], ["Ho", 0.0097, 0.1183, 0.292], ["O", 0.28, 0.2127, 0.8851], ["O", 0.219, 0.3396, 0.7863], ["O", 0.4463, 0.7416, 0.3769], ["O", 0.7747, 0.3306, 0.6929], ["O", 0.8862, 0.6061, 0.3127], ["O", 0.4537, 0.9468, 0.4732], ["Ho", 0.2702, 0.3599, 0.3717], ["Ho", 0.6032, 0.531, 0.703], ["Ho", 0.3717, 0.8606, 0.8407], ["O", 0.6294, 0.6679, 0.774], ["Ho", 0.9529, 0.8116, 0.7535], ["O", 0.0024, 0.3589, 0.9011], ["Ho", 0.362, 0.0603, 0.4269], ["O", 0.8751, 0.8161, 0.4792], ["O", 0.6487, 0.6105, 0.3853], ["Ho", 0.8313, 0.297, 0.6103], ["O", 0.2658, 0.4526, 0.4532], ["Ho", 0.9882, 0.5077, 0.8466], ["Ho", 0.1013, 0.002, 0.5673], ["Ho", 0.0072, 0.014, 0.4219], ["O", 0.25, 0.1815, 0.4216], ["O", 0.128, 0.7816, 0.7196], ["O", 0.7895, 0.1249, 0.7915], ["O", 0.6202, 0.2433, 0.5763], ["O", 0.6172, 0.3114, 0.2664], ["O", 0.0274, 0.438, 0.7716], ["Ho", 0.7617, 0.1657, 0.3983], ["Ho", 0.8035, 0.163, 0.8776], ["O", 0.6103, 0.9865, 0.7038], ["O", 0.7815, 0.9828, 0.4253], ["Ho", 0.657, 0.2147, 0.7643], ["O", 0.8831, 0.6021, 0.7954], ["O", 0.5682, 0.3762, 0.7701], ["H", 0.2211, 0.4514, 0.2651], ["H", 0.5304, 0.6908, 0.2524], ["H", 0.8675, 0.6033, 0.2734], ["H", 0.7723, 0.9818, 0.2295], ["H", 0.8197, 0.855, 0.8617], ["H", 0.1393, 0.8021, 0.9131], ["H", 0.3764, 0.2606, 0.8965], ["H", 0.4829, 0.598, 0.8855]]}, "definitions": "The barrier for holes is the channel's valence edge less the insulator's, and that for electrons is the insulator's conduction edge less the channel's. By our own rule, the glass's valence edge passes over one filled level for every 20 anions, which in oxides usually puts it 0.2 to 0.7 eV under the highest, and with nitrogen can put it further. Its conduction edge passes over up to as many empty levels that are spread over fewer than ten atoms.", "run_times": ["r²SCAN and HSE06 on the channel in our DFT code, 2 runs (3 to 12 atoms): 8 to 30 s each on 16 vCPUs (AMD EPYC, Intel Xeon).", "melt, quench and vibrations of the glass with PET-MAD, 6 runs (95 atoms): 888 to 1,069 s each on 4 vCPUs (Intel Xeon).", "r²SCAN relaxation of the glass in our DFT code, 6 runs (95 atoms): 86 to 418 s each on 16 vCPUs (AMD EPYC).", "levels of the glass in our DFT code, once with HSE06 and twice with dielectric-dependent PBE0, 6 runs (95 atoms): 182 to 625 s each on 16 vCPUs (AMD EPYC, Intel Xeon).", "melt and quench of the film with PET-MAD, 16 runs (117 atoms): 702 to 1,841 s each on 4 vCPUs (AMD EPYC, Intel Xeon).", "relaxation of the sheet on the film with PET-MAD and D3, 16 runs (153 atoms): 161 to 527 s each on 4 vCPUs (AMD EPYC, Intel Xeon).", "r²SCAN+rVV10 relaxation of the stack in our DFT code, 16 runs (153 atoms): 70 to 202 s each on 16 vCPUs (AMD EPYC, Intel Xeon)."]}